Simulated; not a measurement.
{"material": "ZrO2 with Mg on 3.12% of the cation sites and W on 3.12% of the cation sites, stress-free", "wanted": "its permittivity, stiffness and piezoelectric constants", "series": ["Fluorite oxides with 1 Mg on cation sites and 1 W on cation sites, in a cell of 32 formula units, stress-free: the host changes", "ZrO2 with 1 X on cation sites and 1 W on cation sites, in a cell of 32 formula units, stress-free: the element X changes", "ZrO2 with n Mg on cation sites and n W on cation sites, in a cell of 32 formula units, stress-free: the number n changes"], "method": "Plane-wave PAW DFT in our DFT code, at 0 K, in a neutral periodic cell of 32 formula units, Zr30MgWO64, with a smooth cutoff centred at 570 eV (510 in HSE06). Structures were searched with the learned potential PET-MAD, and relaxed on the forces of r²SCAN+rVV10. The cations are in one fixed quasi-random arrangement. The search for the tetragonal phase leans against forms in which Hf and Zr lose their eighth bond, so such a form can lie lower. The cell's edges are relaxed and its angles held, but for the monoclinic one. Values in r²SCAN, PBEsol, LDA and HSE06 are each relaxed again in that functional, on its own lattice. Gaps are between the last filled and the first empty level on four k-points that include Γ, after a search for lower electronic states. Optical permittivities and Born charges are by perturbation theory, on k-points that our DFT code refines. The ions' harmonic response, the stiffness and the Berry phases are by finite differences on the k-point (¼, ¼, ¼), and in HSE06 on those four points.", "definitions": "Permittivities are relative and at fixed strain, stiffnesses are at fixed field, and piezoelectric constants are the proper ones. All are those of one domain, with no part from moving walls, hopping defects or a change of phase. Axes 1, 2 and 3 are x, y and z, which lie along or near each cell's a, b and c. In the polar phase a is the long axis, and c points along the polarisation as counted from the fluorite structure. The tetragonal phase has a cell like the fluorite's, and its fourfold axis is that of its largest shift, which is usually a. d33f is along c, with the plane across it clamped. A mean is a third of the trace. The effective polar frequency is that at which one vibration with all the Born charges' strength would give the ions' part of the permittivity. The shifts are means along axis 3, for a field or a strain along it, and linearity is tested only there. Coordinations are Hoppe's effective ones.", "known_errors": ["Mean errors of r²SCAN+rVV10 against measurements at room temperature, with marks that were set beforehand: monoclinic and polar fluorites' static permittivity, 17% on 4 values (mark 25%); bulk yttria-stabilised zirconia's static permittivity, 21% on 4 values (mark 20%) and 44% on 1 change with doping, which misses; doped tetragonal and cubic films' static permittivity, 41% on 6 values (mark 25%), which misses; yttria-stabilised zirconia's optical permittivity, 9% on 1 value (mark 10%).", "For HfO2 and its alloys alone, the sizes were off by these amounts: static permittivity −31 to +145% (8 values).", "For ZrO2 and its alloys alone, the sizes were off by these amounts: static permittivity −11 to +27% (6 values); optical permittivity +9% (1 value).", "Laboratories differ by up to about half on these permittivities. Stiffnesses, piezoelectric constants, strained films and uncompensated vacancies weren't checked against measurements.", "Against denser k-meshes, in one or two doped cells, the semilocal permittivities, stiffnesses and e33 moved by 0.2% at most, and the shears' e by under 2%, but the one k-point splits tetragonal HfO2's two equal principal values by up to 6%.", "In 16 polar cells VASP, along our DFT code's patterns of shifts, differed on average by 2.9% in the ions' part of ε33, 3.7% in e33 and 0.6% in C33.", "In 3 doped hafnias, the standard deviation between two or three quasi-random arrangements was 0 to 2% in the monoclinic phase's mean static permittivity, 1 to 5% in the polar one's, 18 to 39% in the tetragonal one's and 7 to 43% in e33.", "In 5 doped zirconias, the standard deviation between two or three quasi-random arrangements was 0 to 1% in the monoclinic phase's mean static permittivity, 1 to 10% in the polar one's, 2 to 7% in the tetragonal one's and 3 to 32% in e33."], "doubts": ["Some of these results are doubtful; see the notes after them."], "phases": {"polar orthorhombic (Pca2₁)": {"mean_static_permittivity": {"r²SCAN+rVV10": 25.8, "r²SCAN": 26.9, "PBEsol": 27.1, "LDA": 25.1, "HSE06": 25.9}, "static_permittivity_11_22_33": {"r²SCAN+rVV10": [21.8, 27.4, 28.1], "r²SCAN": [22.3, 28.9, 29.6], "PBEsol": [23.1, 29.4, 28.7], "LDA": [21.7, 27.1, 26.5], "HSE06": [21.3, 27.7, 28.6]}, "mean_optical_permittivity": {"r²SCAN+rVV10": 5.08, "r²SCAN": 5.05, "PBEsol": 5.55, "LDA": 5.54, "HSE06": 4.69}, "e33_C_per_m2": {"r²SCAN+rVV10": -1.77, "r²SCAN": -1.72, "PBEsol": -1.63, "LDA": -1.8, "HSE06": -1.67}, "e31_C_per_m2": {"r²SCAN+rVV10": -2.11, "r²SCAN": -2.64, "PBEsol": -1.95, "LDA": -1.44, "HSE06": -2.8}, "e32_C_per_m2": {"r²SCAN+rVV10": -1.99, "r²SCAN": -2.09, "PBEsol": -1.85, "LDA": -1.72, "HSE06": -2.02}, "e15_C_per_m2": {"r²SCAN+rVV10": -0.32, "r²SCAN": -0.4, "PBEsol": -0.31, "LDA": -0.21, "HSE06": -0.44}, "e24_C_per_m2": {"r²SCAN+rVV10": 0.72, "r²SCAN": 0.7, "PBEsol": 0.76, "LDA": 0.77, "HSE06": 0.6}, "d33_pm_per_V": {"r²SCAN+rVV10": -2.7, "r²SCAN": -2.2, "PBEsol": -2.5, "LDA": -3.5, "HSE06": -2.0}, "d31_pm_per_V": {"r²SCAN+rVV10": -4.2, "r²SCAN": -7.0, "PBEsol": -3.9, "LDA": -1.6, "HSE06": -8.1}, "d32_pm_per_V": {"r²SCAN+rVV10": -3.0, "r²SCAN": -2.8, "PBEsol": -2.9, "LDA": -2.7, "HSE06": -2.4}, "d15_pm_per_V": {"r²SCAN+rVV10": -3.8, "r²SCAN": -5.3, "PBEsol": -3.9, "LDA": -2.4, "HSE06": -5.9}, "d24_pm_per_V": {"r²SCAN+rVV10": 8.5, "r²SCAN": 8.5, "PBEsol": 9.8, "LDA": 9.3, "HSE06": 7.1}, "d33f_pm_per_V": {"r²SCAN+rVV10": -4.83, "r²SCAN": -4.68, "PBEsol": -4.59, "LDA": -4.92, "HSE06": -4.39}, "C11_C22_C33_GPa": {"r²SCAN+rVV10": [347, 375, 366], "r²SCAN": [310, 371, 368], "PBEsol": [340, 363, 354], "LDA": [384, 383, 365], "HSE06": [300, 384, 381]}, "C23_C13_C12_GPa": {"r²SCAN+rVV10": [120, 98, 133], "r²SCAN": [118, 85, 115], "PBEsol": [120, 102, 133], "LDA": [128, 121, 157], "HSE06": [120, 79, 111]}, "C44_C55_C66_GPa": {"r²SCAN+rVV10": [84, 84, 119], "r²SCAN": [82, 76, 112], "PBEsol": [78, 79, 113], "LDA": [83, 89, 124], "HSE06": [85, 74, 113]}, "Hill_bulk_and_shear_moduli_GPa": {"r²SCAN+rVV10": [198, 105], "r²SCAN": [186, 100], "PBEsol": [196, 99], "LDA": [216, 106], "HSE06": [185, 102]}, "gap_eV": {"r²SCAN+rVV10": 2.85, "r²SCAN": 2.89, "PBEsol": 2.5, "LDA": 2.46, "HSE06": 4.07}, "lattice_constants_A": {"r²SCAN+rVV10": [5.265, 5.051, 5.076], "r²SCAN": [5.283, 5.062, 5.091], "PBEsol": [5.251, 5.042, 5.065], "LDA": [5.205, 5.006, 5.025], "HSE06": [5.268, 5.048, 5.078]}, "what_explains_them_in_r²SCAN+rVV10": {"volume_per_cation_site_A3": 33.75, "density_g_per_cm3": 6.103, "by_element": {"Mg": {"coordination": 6.3, "bond_A": 2.165, "bader_charge_e": 1.78, "mean_born_charge_e": 2.43, "shift_against_O_pm_per_MV_per_cm": 1.02, "shift_against_O_pm_per_percent_of_strain": -1.4}, "Zr": {"coordination": 6.7, "bond_A": 2.142, "bader_charge_e": 2.69, "mean_born_charge_e": 5.38, "shift_against_O_pm_per_MV_per_cm": 0.94, "shift_against_O_pm_per_percent_of_strain": -1.22}, "W": {"coordination": 6.3, "bond_A": 1.969, "bader_charge_e": 3.14, "mean_born_charge_e": 6.83, "shift_against_O_pm_per_MV_per_cm": 0.89, "shift_against_O_pm_per_percent_of_strain": -1.44}, "O": {"coordination": 3.3, "bond_A": 2.132, "bader_charge_e": -1.34, "mean_born_charge_e": -2.66}}, "largest_shear_stress_that_the_held_shape_leaves_GPa": 0.5, "anions'_mean_polar_shift_A": 0.281, "effective_polar_frequency_per_cm": 301, "ions'_part_of_the_permittivity_33": {"linear": 23.1, "between fields of ±1 MV/cm": 23.1}, "with_the_ions_clamped": {"e33_C_per_m2": 0.65, "C33_GPa": 426}, "ions'_part_of_e33_C_per_m2": {"linear": -2.41, "between strains of ±0.5%": -2.42}}}, "tetragonal (P4₂/nmc)": {"mean_static_permittivity": {"r²SCAN+rVV10": 49.7, "r²SCAN": 57.7, "PBEsol": 52.4, "LDA": 45.2, "HSE06": 57.4}, "static_permittivity's_principal_values": {"r²SCAN+rVV10": [19.3, 61.4, 68.4], "r²SCAN": [19.2, 72.9, 81.1], "PBEsol": [20.9, 66.4, 70.0], "LDA": [22.7, 53.1, 59.7], "HSE06": [19.4, 72.8, 80.1]}, "mean_optical_permittivity": {"r²SCAN+rVV10": 5.07, "r²SCAN": 5.03, "PBEsol": 5.54, "LDA": 5.58, "HSE06": 4.69}, "Hill_bulk_and_shear_moduli_GPa": {"r²SCAN+rVV10": [178, 64]}, "gap_eV": {"r²SCAN+rVV10": 3.43, "r²SCAN": 3.52, "PBEsol": 3.05, "LDA": 2.83, "HSE06": 4.72}, "lattice_constants_A": {"r²SCAN+rVV10": [5.22, 5.081, 5.079], "r²SCAN": [5.251, 5.093, 5.091], "PBEsol": [5.201, 5.07, 5.068], "LDA": [5.107, 5.03, 5.03], "HSE06": [5.234, 5.077, 5.075]}, "share_of_Hf_and_Zr_with_eight_bonds_of_those_that_vacancies_allow": {"r²SCAN+rVV10": 0.9, "r²SCAN": 0.83, "PBEsol": 0.9, "LDA": 1.0, "HSE06": 0.77}, "what_explains_them_in_r²SCAN+rVV10": {"volume_per_cation_site_A3": 33.68, "density_g_per_cm3": 6.114, "by_element": {"Mg": {"coordination": 5.1, "bond_A": 2.1, "bader_charge_e": 1.77, "mean_born_charge_e": 2.33, "shift_against_O_pm_per_MV_per_cm": 3.36}, "Zr": {"coordination": 6.5, "bond_A": 2.145, "bader_charge_e": 2.69, "mean_born_charge_e": 5.43, "shift_against_O_pm_per_MV_per_cm": 2.65}, "W": {"coordination": 5.1, "bond_A": 1.879, "bader_charge_e": 3.14, "mean_born_charge_e": 6.85, "shift_against_O_pm_per_MV_per_cm": 0.74}, "O": {"coordination": 3.2, "bond_A": 2.127, "bader_charge_e": -1.34, "mean_born_charge_e": -2.69}}, "largest_shear_stress_that_the_held_shape_leaves_GPa": 0.6, "anions'_mean_tetragonal_shift_along_a_b_c_A": [0.29, 0.03, 0.03], "effective_polar_frequency_per_cm": 206, "ions'_part_of_the_permittivity_33": {"linear": 60.9, "between fields of ±1 MV/cm": 62.7}}}, "monoclinic (P2₁/c)": {"mean_static_permittivity": {"r²SCAN+rVV10": 20.3, "r²SCAN": 20.6, "PBEsol": 21.1, "LDA": 19.9, "HSE06": 19.8}, "static_permittivity's_principal_values": {"r²SCAN+rVV10": [16.4, 21.3, 23.1], "r²SCAN": [16.8, 21.6, 23.4], "PBEsol": [17.2, 22.1, 24.1], "LDA": [16.3, 20.8, 22.8], "HSE06": [16.4, 20.5, 22.4]}, "mean_optical_permittivity": {"r²SCAN+rVV10": 4.92, "r²SCAN": 4.88, "PBEsol": 5.34, "LDA": 5.34, "HSE06": 4.53}, "Hill_bulk_and_shear_moduli_GPa": {"r²SCAN+rVV10": [164, 90]}, "gap_eV": {"r²SCAN+rVV10": 2.8, "r²SCAN": 2.78, "PBEsol": 2.41, "LDA": 2.41, "HSE06": 3.9}, "lattice_constants_A": {"r²SCAN+rVV10": [5.281, 5.118, 5.217], "r²SCAN": [5.325, 5.144, 5.21], "PBEsol": [5.288, 5.119, 5.198], "LDA": [5.23, 5.075, 5.168], "HSE06": [5.32, 5.141, 5.182]}, "what_explains_them_in_r²SCAN+rVV10": {"angles_deg": [90.0, 90.0, 99.0], "volume_per_cation_site_A3": 34.82, "density_g_per_cm3": 5.915, "by_element": {"Mg": {"coordination": 6.1, "bond_A": 2.143, "bader_charge_e": 1.78, "mean_born_charge_e": 2.4, "shift_against_O_pm_per_MV_per_cm": 0.7}, "Zr": {"coordination": 6.7, "bond_A": 2.139, "bader_charge_e": 2.68, "mean_born_charge_e": 5.31, "shift_against_O_pm_per_MV_per_cm": 0.58}, "W": {"coordination": 6.3, "bond_A": 1.971, "bader_charge_e": 3.13, "mean_born_charge_e": 6.8, "shift_against_O_pm_per_MV_per_cm": 0.59}, "O": {"coordination": 3.4, "bond_A": 2.132, "bader_charge_e": -1.33, "mean_born_charge_e": -2.63}}, "largest_shear_stress_that_the_held_shape_leaves_GPa": 0.2, "effective_polar_frequency_per_cm": 345, "ions'_part_of_the_permittivity_33": {"linear": 16.3, "between fields of ±1 MV/cm": 16.3}}}}, "changes": {"from": "ZrO2, stress-free", "the polar phase's mean static permittivity": {"r²SCAN+rVV10": 0.8, "r²SCAN": 1.1, "PBEsol": 0.7, "LDA": 0.6, "HSE06": 1.1, "methods_agree_on_the_sign": "yes"}, "the polar phase's e33, in C/m²": {"r²SCAN+rVV10": -0.11, "r²SCAN": -0.24, "PBEsol": -0.07, "LDA": -0.02, "HSE06": -0.26, "methods_agree_on_the_sign": "yes"}, "the polar phase's d33 with its plane clamped, in pm/V": {"r²SCAN+rVV10": -0.4, "r²SCAN": -0.78, "PBEsol": -0.3, "LDA": -0.16, "HSE06": -0.83, "methods_agree_on_the_sign": "yes"}, "the tetragonal phase's mean static permittivity": {"r²SCAN+rVV10": 1.0, "r²SCAN": 0.9, "PBEsol": 0.9, "LDA": 5.0, "HSE06": 5.1, "methods_agree_on_the_sign": "yes"}, "the monoclinic phase's mean static permittivity": {"r²SCAN+rVV10": 0.5, "r²SCAN": 0.5, "PBEsol": 0.5, "LDA": 0.4, "HSE06": 0.6, "methods_agree_on_the_sign": "yes"}}, "r²SCAN+rVV10_structure_of_the_polar_phase": {"cell_A": [[10.53, 0.0, 0.0], [0.0, 10.101, 0.0], [0.0, 0.0, 10.153]], "fractional_positions": {"Mg": "0.9837 0.9963 0.9939", "Zr": "0.9830 0.9907 0.5020; 0.0168 0.7632 0.7542; 0.0136 0.7631 0.2485; 0.9859 0.4917 0.9996; 0.9876 0.4914 0.4977; 0.0168 0.2527 0.7478; 0.0168 0.2525 0.2432; 0.7686 0.9892 0.7544; 0.7691 0.9931 0.2482; 0.7406 0.7634 0.0080; 0.7335 0.7606 0.5004; 0.7657 0.4920 0.2488; 0.7343 0.2526 0.0032; 0.7372 0.2568 0.4974; 0.4860 0.9899 0.9996; 0.4840 0.9944 0.5004; 0.5103 0.7597 0.7466; 0.5153 0.7599 0.2506; 0.4838 0.4924 0.0017; 0.4831 0.4950 0.4979; 0.5156 0.2573 0.7523; 0.5141 0.2595 0.2512; 0.2629 0.9898 0.7537; 0.2640 0.9901 0.2484; 0.2322 0.7614 0.0011; 0.2317 0.7583 0.4992; 0.2656 0.4895 0.7507; 0.2634 0.4918 0.2489; 0.2308 0.2542 0.0014; 0.2356 0.2579 0.4986", "W": "0.7681 0.4896 0.7501", "O": "0.8651 0.8462 0.8718; 0.8823 0.8541 0.6249; 0.8657 0.8575 0.3769; 0.8792 0.8523 0.1276; 0.9263 0.5805 0.8079; 0.8094 0.5850 0.5836; 0.9303 0.5935 0.3243; 0.8172 0.5889 0.0676; 0.8543 0.3632 0.8665; 0.8842 0.3605 0.6272; 0.8646 0.3579 0.3736; 0.8850 0.3566 0.1201; 0.9304 0.0920 0.8155; 0.8146 0.0900 0.5712; 0.9327 0.0920 0.3255; 0.8172 0.0925 0.0744; 0.6179 0.8819 0.8749; 0.6334 0.8953 0.6255; 0.6160 0.8935 0.3763; 0.6328 0.8970 0.1258; 0.6893 0.6387 0.8082; 0.5642 0.6630 0.5671; 0.6833 0.6593 0.3211; 0.5701 0.6595 0.0689; 0.6222 0.4012 0.8695; 0.6466 0.4002 0.6321; 0.6149 0.3949 0.3778; 0.6333 0.3930 0.1249; 0.6801 0.1563 0.8240; 0.5658 0.1663 0.5692; 0.6831 0.1613 0.3196; 0.5646 0.1612 0.0687; 0.3665 0.8541 0.8745; 0.3824 0.8566 0.6250; 0.3652 0.8563 0.3750; 0.3868 0.8554 0.1240; 0.4349 0.5913 0.8198; 0.3155 0.5920 0.5716; 0.4324 0.5912 0.3197; 0.3178 0.5909 0.0697; 0.3683 0.3554 0.8748; 0.3892 0.3587 0.6244; 0.3649 0.3580 0.3746; 0.3828 0.3554 0.1251; 0.4353 0.0874 0.8177; 0.3156 0.0900 0.5699; 0.4346 0.0906 0.3207; 0.3191 0.0872 0.0675; 0.1180 0.8948 0.8768; 0.1317 0.8933 0.6267; 0.1146 0.8953 0.3771; 0.1394 0.8855 0.1309; 0.1780 0.6548 0.8218; 0.0627 0.6604 0.5701; 0.1811 0.6582 0.3221; 0.0642 0.6579 0.0688; 0.1121 0.3909 0.8733; 0.1372 0.3943 0.6224; 0.1143 0.3923 0.3723; 0.1335 0.3970 0.1225; 0.1865 0.1621 0.8160; 0.0656 0.1612 0.5684; 0.1855 0.1598 0.3195; 0.0712 0.1585 0.0718"}}, "notes_on_the_results": {"doubts": ["In HSE06 the tetragonal cell has distorted with the cell's own period, and only 77% of the Hf and Zr that could have eight bonds keep them. That can halve its permittivity. The other methods are in a less distorted form."]}, "run_times": ["one phase's search with PET-MAD, and its r²SCAN+rVV10 relaxations in our DFT code, 6 runs (96 atoms): 129 to 382 s each on 8 vCPUs (AMD EPYC, Intel Xeon).", "r²SCAN+rVV10 relaxations and responses to fields and strains, for 3 phases, in our DFT code (96 atoms): 3,184 s on 16 vCPUs (AMD EPYC).", "the phases relaxed again in r²SCAN, in our DFT code, with steps from PET-MAD (96 atoms): 238 s on 8 vCPUs (Intel Xeon).", "r²SCAN relaxations and responses to fields and strains, for 3 phases, in our DFT code (96 atoms): 1,132 s on 16 vCPUs (AMD EPYC).", "the phases relaxed again in PBEsol, in our DFT code, with steps from PET-MAD (96 atoms): 97 s on 8 vCPUs (Intel Xeon).", "PBEsol relaxations and responses to fields and strains, for 3 phases, in our DFT code (96 atoms): 927 s on 16 vCPUs (AMD EPYC).", "the phases relaxed again in LDA, in our DFT code, with steps from PET-MAD (96 atoms): 267 s on 8 vCPUs (Intel Xeon).", "LDA relaxations and responses to fields and strains, for 3 phases, in our DFT code (96 atoms): 1,731 s on 16 vCPUs (Intel Xeon).", "HSE06 relaxations and responses to fields and strains, for 3 phases, in our DFT code (96 atoms): 18,723 s on 16 vCPUs (Intel Xeon)."]}